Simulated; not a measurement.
{"formula": "Ca5V3O12(O2)", "space_group": "P6_3/m", "property": "relaxed structure and formation energy", "method": {"name": "r²SCAN", "program": "dft", "known_error": "On oxides and halides in our tests, it missed measured formation enthalpies by 0.07 eV per atom and volumes by 1% on average. Its competing phases and elements may have used one too. Put on one zero, their energies agreed within 0.13 meV per atom in nine of ten, but about one magnetic run in fifty ended in another state."}, "notes": ["A learned potential took the relaxation's first steps, and DFT finished it. No distortion of lower symmetry was looked for, except any that an order of spins or orbitals brings, so the crystal may be unstable against one.", "The hull is built from a list of measured and predicted phases of these elements, in the same method. Most of those were relaxed by a learned potential and then loosely by DFT, which in a few left the potential's cell as it was.", "In our tests the cohesive energies of 22 transition metals missed by 0.4 eV per atom on average, and a compound carries its elements' errors in proportion.", "A label such as Ca1 counts that element's sites, in the structure's order.", "The formation energy is relative to fcc Ca, bcc V and O₂ molecules.", "Our list of phases has no other structure of this formula, so none was compared.", "r²SCAN can give a metal moments that are too large, or that the real one lacks, and can choose the wrong order."], "caution": "Some of these results are doubtful; see the notes after them.", "structure": {"cell": {"a": 9.866, "c": 6.912}, "sites": [["Ca", "4f", "1/3", "2/3", 0.0026], ["Ca", "6h", 0.2527, 0.0149, 0.25], ["V", "6h", 0.4058, 0.3754, 0.25], ["O", "4e", 0, 0, 0.095], ["O", "6h", 0.1651, 0.6635, 0.25], ["O", "6h", 0.5287, 0.1366, 0.25], ["O", "12i", 0.0883, 0.3421, 0.5548]], "relaxed_in": "r²SCAN", "before_relaxation": {"source": "a guess, made by putting other elements into another crystal's structure, and relaxing or resizing it with learned potentials", "space_group": "P6_3/m", "cell": {"a": 10.104, "c": 6.918}, "sites": [["Ca", "4f", "1/3", "2/3", 0.0034], ["Ca", "6h", 0.2566, 0.0254, 0.25], ["V", "6h", 0.4095, 0.3794, 0.25], ["O", "4e", 0, 0, 0.0964], ["O", "6h", 0.1603, 0.6504, 0.25], ["O", "6h", 0.531, 0.1397, 0.25], ["O", "12i", 0.0843, 0.3435, 0.5538]]}}, "values": {"formation_energy_eV_per_atom": -2.905, "energy_above_hull_meV_per_atom": 0, "cohesive_energy_eV_per_atom": 5.82, "band_gap_eV": 0.0, "states_at_fermi_level_per_eV_per_atom": 0.05, "unenhanced_sommerfeld_coefficient_mJ_per_K2_per_mol_of_atoms": 0.12, "density_g_per_cm3": 3.29, "volume_Å3_per_atom": 13.24, "magnetic_order": "ferromagnetic", "kind_of_order_is_decided_in_this_method": false, "net_moment_μB_per_formula_unit": 1.0, "dimensions_of_bonding": 3, "is_polar": false, "nearest_neighbours_Å": {"O–O": 1.31, "V–O": 1.69, "Ca–O": 2.34}, "neighbours": {"Ca1": "9 O (3 at 2.37, 3 at 2.45 and 3 at 2.92 Å)", "Ca2": "8 O (7 at 2.34 to 2.65 and 1 at 3.13 Å) and 1 V at 3.09 Å [2 more O at 3.40 Å]", "V": "4 O (1 at 1.69, 2 at 1.70 and 1 at 1.73 Å) [VO₄ tetrahedron, angles 105 to 112°]", "O1": "1 O at 1.31 Å and 3 Ca at 2.65 Å", "O2 and O4": "1 V at 1.69 to 1.70 Å and 3 Ca (2 at 2.34 to 2.46 and 1 at 2.92 to 3.13 Å)", "O3": "1 V at 1.73 Å and 3 Ca (1 at 2.36 and 2 at 2.45 Å)"}, "shortest_distances_of_other_pairs_Å": {"Ca–Ca": 3.42}, "lowest_mixture_of_other_formulas": [{"formula": "Ca10V6O25", "space_group": "P-6", "share_of_atoms": 0.932, "formation_energy_eV_per_atom": -3.093, "structure_is_from": "the Materials Project"}, {"formula": "O2", "space_group": "C2/m", "share_of_atoms": 0.068, "formation_energy_eV_per_atom": -0.028, "structure_is_from": "the Materials Project"}], "energy_above_that_mixture_meV_per_atom": -21}, "notes_on_the_results": {"notes": ["The states at the Fermi level are averaged over about 0.1 eV. Its bands overlap so little that this average may be what gives it most of them, so they and the Sommerfeld coefficient are only rough.", "Another state ties with parallel spins, which are shown by convention.", "Through its 9 O, Ca1 shares faces with 2 Ca, edges with 6 Ca and 3 V, and corners with 3 V. Through its 8 O, Ca2 shares edges with 6 Ca and 1 V, and corners with 4 Ca and 4 V. Through its 4 O, V shares edges with 3 Ca, and corners with 6 Ca.", "The relaxed crystal is itself among the listed phases, one built by analogy with a form of Ca₅As₃O₁₄.", "The magnetic order is undecided, since the lowest states are too close to rank with confidence.", "Any gap is under 0.05 eV, as the valence and conduction bands touch or nearly do. The crystal's O₂ or O₃ groups have unpaired electrons, which r²SCAN spreads into a band. The superoxides of K, Rb and Cs are really insulators (Kováčik et al., 2012, arXiv:1206.1423), and this crystal may well be one too."]}, "run_times": {"relaxation_and_ground_state": ["The learned potential PET-OMat, first guess at the structure, which DFT may not use (44 atoms): 10 s on 4 vCPUs (Intel Xeon).", "r²SCAN single point, 14 runs: from 8 s (44 atoms, 80 k-points, light settings) to 10 min (88 atoms, 144 k-points, spin-polarised) on 16 vCPUs (AMD EPYC), summing to 25 min.", "r²SCAN relaxation, 2 runs (spin-polarised): 57 s (44 atoms, 96 k-points, 7 steps) and 2.6 min (88 atoms, 24 k-points, 5 steps) on 16 vCPUs (AMD EPYC).", "r²SCAN single point (44 atoms, 80 k-points, spin-polarised, light settings): 4.8 min on 16 vCPUs (AMD EPYC).", "r²SCAN single point with band energies, 3 runs (44 atoms, 288 k-points, spin-polarised): from 53 s (bands at 19 k-points) to 97 s (bands at 82 k-points) on 16 vCPUs (AMD EPYC), summing to 3.5 min.", "Together these used 9.8 vCPU-hours."]}}